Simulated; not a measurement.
{"formula": "La3Mg5Ag2", "space_group": "P4/mbm", "property": "electric field gradients and quadrupole couplings", "method": {"name": "r²SCAN", "program": "dft", "known_error": "In our tests on 74 crystals, none a known magnet or with a U, 83 quadrupole couplings lay typically 10% from the measured ones, but small ones can be far off, and in four salts with nearly degenerate d orbitals Fe's Mössbauer splittings were mostly 1.6 to 3 times too large."}, "notes": ["The gradients are for atoms at rest. Vzz is the tensor's principal value of largest size. A coupling is the size of eQVzz/h, for the isotope's tabulated quadrupole moment Q (Stone, IAEA, INDC(NDS)-0833, 2021). A site's number counts its element's sites in the structure's order.", "The gradients are those of the magnetic state, whose order, uneven filling of the orbitals or slight distortion can give a site a gradient or an asymmetry that the structure's symmetry forbids. Where it makes a site's atoms differ, the largest is given. An NQR line leaves out the hyperfine field of that order, which would split it."], "caution": "Some of these results are doubtful; see the notes after them.", "structure": {"cell": {"a": 10.888, "c": 4.508}, "sites": [["La", "2a", 0, 0, 0], ["La", "4g", 0.1796, 0.6796, 0], ["Mg", "2c", 0, 0.5, 0.5], ["Mg", "8j", 0.063, 0.224, 0.5], ["Ag", "4g", 0.3858, 0.8858, 0]], "relaxed_in": "r²SCAN", "starting_structure": "a calculated one from the Alexandria database"}, "values": {"sites": {"La1": {"Vzz_1e21_V_per_m2": -9.48, "asymmetry": 0.0, "Vzz_axis": "along c", "isotope": "139La", "quadrupole_coupling_size_MHz": 47.2, "highest_NQR_line_MHz": 10.1}, "La2": {"Vzz_1e21_V_per_m2": -6.5, "asymmetry": 0.12, "Vzz_axis": "at right angles to c (towards a neighbouring Ag)", "isotope": "139La", "quadrupole_coupling_size_MHz": 32.4, "highest_NQR_line_MHz": 6.92}, "Mg1": {"Vzz_1e21_V_per_m2": -1.01, "asymmetry": 0.77, "isotope": "25Mg", "quadrupole_coupling_size_MHz": 4.88, "highest_NQR_line_MHz": 1.34}, "Mg2": {"Vzz_1e21_V_per_m2": 0.22, "asymmetry": 0.81, "isotope": "25Mg", "quadrupole_coupling_size_MHz": 1.05, "highest_NQR_line_MHz": 0.286}, "Ag": {"Vzz_1e21_V_per_m2": -3.64, "asymmetry": 0.64}}}, "ground_state": {"method": "r²SCAN", "program": "dft", "energy_above_hull_meV_per_atom": 19, "magnetic_order": "ferromagnetic", "kind_of_order_is_decided_in_this_method": false}, "notes_on_the_results": {"notes": ["At Mg1, Mg2 and Ag, a coarser mesh of k-points may change the gradient by up to a quarter, or by 0.04 × 10²¹ V/m² where it is small.", "Where the asymmetry is near 1, Vzz's sign and axis say little.", "The remaining notes are on the crystal's structure and ground state.", "The magnetic order is undecided, since a rougher run with opposed spins, which are slight within the atomic spheres, ended near or below parallel spins and wasn't followed up. DFT often gives a metal weak moments that the real one lacks, so this one's may not be real."]}, "run_times": {"this_property": ["r²SCAN single point with electric field gradients, 2 runs (20 atoms, spin-polarised): 43 s (192 k-points) and 94 s (350 k-points) on 16 vCPUs (AMD EPYC)."]}}